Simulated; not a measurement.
{"formula": "Bi2O3", "space_group": "P2_1/c", "property": "sound speeds, the Debye temperature, and rough estimates of the thermal conductivity", "method": {"name": "Christoffel's equation for sound, starting from the crystal as relaxed in optB86b-vdW", "program": "VASP 6.6.1", "run_in": "optB86b-vdW", "by_quantity": ["Debye temperature, longitudinal speed of sound, transverse speed of sound: optB86b-vdW, from the elastic constants"], "in_general": "The elastic constants, from strained cells in the ground state's own method, give the speeds and the Debye temperature. Cahill's model gives the conductivity of a glass, and Slack's formula a rough one for the crystal, with no scattering calculated and the anharmonicity guessed from Poisson's ratio. In our test on 51 measured crystals, with r²SCAN's elastic constants, Slack's was typically off by a factor of 2.6, either way. The ground state's own program gives the stresses. Our own scripts fit the elastic constants to them, and apply the published formulas."}, "values": {"longitudinal_sound_speed_of_a_polycrystal_in_km/s": 3.41, "shear_sound_speed_of_a_polycrystal_in_km/s": 1.85, "Debye_mean_of_the_sound_speeds_in_km/s": 2.04, "highest_sound_speed_in_any_direction_in_km/s": 4.04, "lowest_sound_speed_in_any_direction_in_km/s": 1.4, "acoustic_impedance_of_a_polycrystal_in_MRayl": 32.0, "Debye_temperature_from_the_elastic_constants_in_K": 238, "least_lattice_thermal_conductivity_at_300_K_by_Cahill's_model_in_W/(m_K)": 0.58, "lattice_thermal_conductivity_at_300_K_by_Slack's_formula_in_W/(m_K)": 1.5}, "structure": {"cell": {"a": 5.899, "b": 8.109, "c": 7.464, "beta": 112.38}, "sites": [["Bi", "4e", 0.0225, 0.1881, 0.3672], ["Bi", "4e", 0.4608, 0.5442, 0.7244], ["O", "4e", 0.2292, 0.5334, 0.9857], ["O", "4e", 0.2639, 0.5514, 0.3762], ["O", "4e", 0.2773, 0.2044, 0.2069]], "relaxed_in": "optB86b-vdW", "starting_structure": "a measured one from the Crystallography Open Database"}, "notes_on_the_results": {"notes": ["Sound, from the elastic constants by VASP's optB86b-vdW: in a polycrystal 3.41 km/s lengthwise and 1.85 in shear, from a bulk modulus of 66.4 GPa, a shear modulus of 32.1 GPa and a density of 9.38 g/cm³. Its acoustic impedance is 32.0 MRayl.", "The three waves' speeds in km/s are 3.47, 2.19 and 1.88 along a; 2.96, 2.27 and 1.65 along b; 3.67, 1.89 and 1.65 along c. Over all directions they range from 1.40 to 4.04.", "Debye temperature: 238 K, from a mean speed of 2.04 km/s, which is over the single crystal's directions and weights the slowest waves most.", "Cahill's model gives 0.58 W/(m K) at 300 K for the conductivity that its lattice would have as a glass, which is roughly the least that it could have.", "Slack's formula gives 1.5 W/(m K) at 300 K, for 20 atoms in the primitive cell and a Grüneisen parameter of 1.72, which is only guessed from Poisson's ratio, 0.29. No scattering of phonons was calculated."]}, "run_times": {"this_calculation": ["The learned potential PET-OMat, finite-difference Hessian to precondition DFT's relaxation, 9 runs (20 atoms): 8 to 14 s each on 4 vCPUs, summing to 1.7 min.", "VASP, optB86b-vdW relaxation in a fixed cell for the elastic constants, 9 runs (20 atoms, 60 k-points): from 3.0 min (2 steps) to 12 min (4 steps) on 32 vCPUs, summing to 58 min.", "Together these used 31 vCPU-hours."]}}